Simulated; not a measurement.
{"formula": "Ta2Co2Rh", "space_group": "P4/mbm", "property": "Bader charges", "method": {"name": "r²SCAN, with Bader's analysis of the density", "program": "our DFT code", "known_error": "In our tests on over 100 crystals, our DFT code's and VASP's mean charges of an element differed by 0.01 e in the median, and by about 0.3 e at most, in perchlorates, where our DFT code's match a calculation with all the electrons."}, "notes": ["A Bader charge is not an oxidation state: in a salt it's usually smaller, and in an alloy it also counts how the atoms share the space.", "Our own script averages the atoms' charges, and gives any maximum of the density on a bond between two like atoms of a non-metal or metalloid to those atoms.", "Electrons between the atoms, as in an electride, count as an atom's unless the density has a maximum there.", "The values leave out spin–orbit coupling.", "The remaining notes are on the crystal's structure and ground state.", "r²SCAN puts the magnetic metals Cr, Fe and Co too low in energy beside many of their compounds, so one that has been made can seem unstable, most of all where that element is among its competing phases.", "r²SCAN can give a metal moments that are too large, or that the real one lacks, and can choose the wrong order."], "structure": {"cell": {"a": 6.826, "c": 2.979}, "sites": [["Ta", "4g", 0.1737, 0.6737, 0], ["Co", "4h", 0.373, 0.873, 0.5], ["Rh", "2b", 0, 0, 0.5]], "relaxed_in": "r²SCAN", "starting_structure": "a calculated one from the Alexandria database"}, "values": {"mean_charges_e": {"Ta": 1.31, "Co": -0.91, "Rh": -0.81}, "mean_basin_volumes_Å3": {"Ta": 13.0, "Co": 12.9, "Rh": 17.7}}, "ground_state": {"method": "r²SCAN", "program": "our DFT code", "energy_above_hull_meV_per_atom": 65, "magnetic_order": "antiferromagnetic"}, "run_times": {"this_property": ["Our DFT code, r²SCAN single point with Bader charges (10 atoms, 600 k-points, spin-polarised): 66 s on 16 vCPUs (AMD EPYC)."]}}